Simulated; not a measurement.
{"formula": "Ba10NiTi8NbO30", "space_group": "I4/mmm", "property": "magnetic ground state among collinear orders", "method": {"name": "r²SCAN+U (U = 2.4 eV on Ni and 1.4 eV on Ti)", "program": "dft", "known_error": "On oxides and halides with a U in our tests, it told rightly whether a magnet has a net moment or is an antiferromagnet in 158 of 184, missed measured ordered moments by 0.3 μB on average, and gave an order to 10 of 11 that really have none. Its competing phases and elements may have used any of our builds. Put on one zero, their energies agreed within 0.13 meV per atom in nine of ten, but about one magnetic run in fifty ended in another state."}, "notes": ["The moments are spins alone, and a site's is that within a sphere whose radius is about 0.4 of its atom's shortest bond.", "A label such as O1 counts that element's sites, in the structure's order.", "The polarisation is averaged over about 0.1 eV.", "Moments that are too large can reverse the polarisation's sign, as they do in iron."], "caution": "Some of these results are doubtful; see the notes after them.", "structure": {"cell": {"a": 5.64, "c": 40.75}, "sites": [["Ba", "4d", 0, 0.5, 0.25], ["Ba", "8g", 0, 0.5, 0.0503], ["Ba", "8g", 0, 0.5, 0.1502], ["Ni", "2a", 0, 0, 0], ["Ti", "4e", 0, 0, 0.0977], ["Ti", "4e", 0, 0, 0.1976], ["Ti", "4e", 0, 0, 0.2975], ["Ti", "4e", 0, 0, 0.3973], ["Nb", "2b", 0, 0, 0.5], ["O", "4e", 0, 0, 0.0529], ["O", "4e", 0, 0, 0.1522], ["O", "4e", 0, 0, 0.2517], ["O", "4e", 0, 0, 0.3512], ["O", "4e", 0, 0, 0.4506], ["O", "8h", 0.2506, 0.2506, 0], ["O", "16m", 0.2503, 0.2503, 0.1006], ["O", "16m", 0.25, 0.25, 0.2002]], "relaxed_in": "r²SCAN+U (U = 2.4 eV on Ni and 1.4 eV on Ti)", "starting_structure": "a calculated one from the Materials Project"}, "values": {"magnetic_order": "ferromagnetic", "kind_of_order_is_decided_in_this_method": false, "net_moment_μB_per_formula_unit": 1.16, "magnetisation_T": 0.021, "site_moments_μB": {"Ni": 1.41, "O1": 0.03, "O6": -0.07}, "spin_polarisation_at_fermi_level_percent": 28, "list_of_orders": [{"order": "parallel spins", "energy_meV_per_magnetic_atom": 0}, {"order": "spins opposed in none of the Ni–Ni pairs at 5.64 Å and all at 20.76 Å", "energy_meV_per_magnetic_atom": 0.0}, {"order": "spins opposed in all of the Ni–Ni pairs at 5.64 Å and half at 20.76 Å", "energy_meV_per_magnetic_atom": 0.7}, {"order": "spins opposed in half of the Ni–Ni pairs at 5.64 Å and half at 20.76 Å", "energy_meV_per_magnetic_atom": 120}]}, "ground_state": {"method": "r²SCAN+U", "program": "dft", "energy_above_hull_meV_per_atom": 15}, "notes_on_the_results": {"notes": ["By their coarse meshes of k-points, the list's energies can be several meV off.", "The magnetic order is undecided, since the lowest states are too close to rank with confidence. One of them has opposed spins and no net moment, and the values are for another.", "This is the lowest state found from seven collinear starts. The list's distances and energies, per Ni, are from rougher runs with fewer k-points, on the structure relaxed from parallel spins. With the full k-points, and relaxed only where that promised a gain, the best other state lies 1.8 meV per Ni higher. The list leaves out the state without moments, which lies at +1146.", "The electrons with a U may settle in several states, and this is the lowest that a search found in this cell.", "The ground state's Fermi level lies about 0.7 eV below a gap of about 1.7 eV, with 1 hole between them for every 50 atoms. The minority spin has a gap of 2.42 eV, with the Fermi level within 0.05 eV of its lower edge.", "The crystal comes out as a metal with its U, which suits insulators: a U favours moments, and an order of charges or orbitals that would open a gap can be missed."]}}